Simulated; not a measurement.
{"formula": "Ag2SnTeS2", "space_group": "Cmc2_1", "property": "spontaneous polarisation and its reversal", "method": {"name": "r²SCAN+rVV10, by the Berry phase along a path from a relaxed non-polar structure, at 0 K", "program": "The DFT code, with our own scripts for that structure, the path, the branch and the barrier", "known_error": "In our tests on 22 ferroelectric phases, the polarisation at 0 K was typically 28% from the one measured at finite temperature and usually too high, by half or more in all five with barriers under 5 meV per atom. At worst it was 6.6 times the measured one in SrBi₂Ta₂O₉ and 3.5 times in Sn₂P₂S₆, or 1.9 and 2.3 times other published values, which we took up only after seeing those misses. No measurement tests the barrier or the field."}, "notes": ["The polarisation is the change from the reference, a non-polar structure halfway to the reversed crystal, on the one branch that the Berry phase follows over 7 points of a path from there to the crystal, which are interpolated and not relaxed. It is the charge that this route carries, and one that moves other atoms, or turns whole molecules, can give another size or the opposite sign.", "The reference was relaxed with its symmetry held, and is given with its own axes, origin and order of sites.", "The shifts of the crystal's sites run from the reference to the crystal, and are measured from the mean of the S atoms.", "The reference is the top of the path. Another route could be easier.", "The ideal field comes from the path's steepest slope of the energy against the polarisation, with the whole crystal turning over at once. Real crystals switch at far lower fields, by moving the walls between domains, if they don't break down first.", "Of six far references that were found, DFT was given only the two that a learned potential, PET-OMat, chose after relaxing each itself. No value here is the potential's.", "References were sought only in the crystal's primitive cell. An antipolar order that needs a larger cell wasn't tried, and could lie far lower, even below the crystal.", "Where a cation has a lone pair, as Pb, Bi and Sn can, r²SCAN can greatly overstate the polar distortion, as it did in PbTiO₃ and Sn₂P₂S₆.", "The values leave out spin–orbit coupling.", "The remaining notes are on the crystal's structure and ground state.", "r²SCAN+rVV10 puts Cu's and Ag's filled d levels too high, so such a compound's gap is typically 0.6 to 1.1 eV too narrow, and can close."], "caution": "Some of these results are doubtful; see the notes after them.", "values": {"spontaneous_polarisation_μC_per_cm2": 50.7, "switching_barrier_upper_bound_meV_per_atom": 100, "polar_well_depth_upper_bound_meV_per_atom": 100, "ideal_switching_field_upper_bound_MV_per_cm": 23.7, "its_components_along_the_axes_μC_per_cm2": {"c": 50.7}, "quanta_between_branches_μC_per_cm2": {"c": 35.4}, "shifts_along_the_polarisation_Å": {"Ag": 1.04, "Sn": 0.62, "Te": -0.11, "S": 0.0}, "reference_band_gap_eV": 0.2, "reference_energy_above_the_crystal_meV_per_atom": 100, "reference_structure": {"space_group": "Cmcm", "cell": {"a": 12.839, "b": 7.911, "c": 6.203}, "sites": [["Ag", "8g", 0.1857, 0.1522, 0.25], ["Sn", "4c", 0, 0.699, 0.25], ["Te", "4c", 0, 0.3449, 0.25], ["S", "8g", 0.1628, 0.8438, 0.25]]}}, "structure": {"cell": {"a": 12.358, "b": 7.323, "c": 7.091}, "sites": [["Ag", "8b", 0.1831, 0.1474, 0], ["Sn", "4a", 0, 0.3117, 0.4404], ["Te", "4a", 0, 0.3203, 0.8373], ["S", "8b", 0.1658, 0.1672, 0.3528]], "relaxed_in": "r²SCAN+rVV10", "starting_structure": "a calculated one from the Alexandria database"}, "ground_state": {"method": "r²SCAN+rVV10", "program": "dft", "energy_above_hull_meV_per_atom": 79, "magnetic_order": "none"}, "notes_on_the_results": {"notes": ["The path has a gap at every point that was calculated.", "The search went on to far references, which take a large shear, or a shift of over 1.2 Å for some atom or 0.56 Å as a root mean square. Their paths' values are printed only for comparison, since a real crystal may well not switch by so long a route.", "A far one, in space group C2/m, lies 104 meV per atom above the crystal. Its unrelaxed path's barrier is 149 meV per atom, and it carries 15.3 μC/cm².", "A far one, in space group I4/mmm, lies 170 meV per atom above the crystal. It gives no polarisation, since it has no gap, or one under 0.15 eV, in r²SCAN+rVV10 (whose gaps are usually too narrow)."]}, "run_times": {"this_property": ["r²SCAN+rVV10 relaxation, 6 runs (12 atoms): from 8 s (63 k-points, 4 steps) to 29 s (60 k-points, 16 steps) on 16 vCPUs (AMD EPYC), summing to 95 s.", "r²SCAN+rVV10 single point (12 atoms, 120 k-points): 17 s on 4 vCPUs (AMD EPYC).", "r²SCAN+rVV10 single point, 2 runs (12 atoms): 10 s (128 k-points) and 13 s (420 k-points) on 16 vCPUs (AMD EPYC).", "r²SCAN+rVV10 single point with band energies, 4 runs (12 atoms): from 10 s (72 k-points, bands at 84 k-points) to 17 s (84 k-points, bands at 140 k-points) on 16 vCPUs (AMD EPYC), summing to 50 s.", "r²SCAN+rVV10 single point with band energies, 2 runs (12 atoms, 72 k-points): 7 s (bands at 7 k-points) and 16 s (bands at 9 k-points) on 4 vCPUs (AMD EPYC).", "r²SCAN+rVV10 single point with Berry-phase polarisation, 8 runs (12 atoms): from 62 s to 80 s (both of those: 150 k-points) on 4 vCPUs (AMD EPYC), summing to 9.9 min.", "r²SCAN+rVV10 single point with Berry-phase polarisation, 9 runs (12 atoms, 5×5×5 k-mesh): 47 to 60 s each on 16 vCPUs (AMD EPYC), summing to 7.9 min.", "The learned potential PET-OMat, screening of polarisation-switching paths (12 atoms, 6 paths): 25 s on 4 vCPUs (AMD EPYC).", "Together these used 3.6 vCPU-hours."]}}